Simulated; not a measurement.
{"material": "amorphous Zn₅₇In₂₉Sn₉Ga₅ oxide", "family": "amorphous oxide semiconductors", "design": {"base": "Zn", "second": "Sn", "second_percent": 9, "third": "In", "third_percent": 29, "fourth": "Ga", "fourth_percent": 5}, "nominal_atomic_percent": {"Ga": 2.21, "In": 12.83, "O": 55.75, "Sn": 3.98, "Zn": 25.22}, "method": "One cell of this glass, which learned potentials quenched from the melt and DFT then relaxed. One cell's values scatter about the glass's. Springs kept the hot anions from pairing. So fast a quench leaves more disorder than a real glass has, and the composition may really crystallise or unmix. VASP then calculated the cells in r²SCAN+rVV10 at one k-point, without spin. A cell counts as relaxed if no force is over 0.15 eV/Å. A learned potential proposes how the ions follow a strain or a field, and directions in which it slides are pinned. That can leave one cell's modulus a fifth too high. The moduli are Voigt's averages, an upper bound. Neighbours are counted within 1.32 times the cation's usual distance to its three nearest anions, and their means are over the cations. The mean bond length averages each kind of bond's median. The formation energy is from the elements' crystals and molecules, whose runs had their own cutoff and k-meshes, with no correction. The electrons' responses are plain r²SCAN's. The spectrum is of independent electrons on a finer mesh, with the empty bands raised by HSE06's shift. Tauc's line is fitted where α is 30,000 to 200,000 per cm, and no gap is given where it ends well below the cells' lowest transitions. The index is at 633 nm, from ε∞ in a finite field, with that spectrum's dispersion.", "check_against_measurements": {"summary": "Against measurements on dense films and bulk glasses of oxides and oxynitrides, this method's mean error, and its root-mean-square error in a change, were: density 1% low and 5% (45 cases); Young's modulus 18% low and 21% (29 cases); index 1% high and 3% (34 cases); dielectric constant κ 3% low and 37% (76 cases); Tauc gap 13% low and 23% (31 cases, and 1 with no value). Over amorphous materials of all sorts, they were 1% high and 2% for 50 bond lengths, and 1% high and 13% for 53 coordination numbers. No formation energy or thermal conductivity was compared.", "properties": {"density": {"bar": "met", "least_change_taken_as_resolved": "12%"}, "Young's modulus": {"bar": "missed, with an error in a change of 21% (23% among films), against a bar of 11% and 64% for predicting no change", "least_change_taken_as_resolved": "26%"}, "refractive index": {"bar": "missed, with an error in a change of 4.1% among films, against a bar of 3.5% and 19% for predicting no change", "least_change_taken_as_resolved": "7%"}, "dielectric constant κ": {"bar": "missed, with an error in a change of 37% (45% among films), against a bar of 15% and 90% for predicting no change", "least_change_taken_as_resolved": "57%"}, "mean bond length": {"bar": "missed, with an error in a change of 2.7% among films, against a bar of 2% and 22% for predicting no change", "least_change_taken_as_resolved": "4%"}, "mean coordination number": {"bar": "missed, with an error in a change of 13% (15% among films), against a bar of 10% and 69% for predicting no change", "least_change_taken_as_resolved": "17%"}}}, "atoms_in_the_cell": {"Ga": 2, "In": 12, "O": 54, "Sn": 4, "Zn": 25}, "density_g_per_cm3": 6.034, "youngs_modulus_gpa": 99.824, "mean_coordination": 4.628, "mean_bond_length_angstrom": 2.043, "formation_energy_ev_per_atom": -1.662, "bulk_modulus_gpa": 110.649, "shear_modulus_gpa": 36.982, "failures": [], "structure_from_the_learned_potential": {"cubic_cell_side_angstrom": 10.753, "positions_angstrom": {"Ga": [[1.912, 2.816, 3.011], [9.88, 0.765, 6.668]], "In": [[7.133, 1.563, 4.77], [2.141, 3.233, 10.443], [2.063, 0.088, 8.462], [2.807, 5.308, 7.66], [3.606, 5.33, 1.884], [7.659, 3.403, 7.498], [5.952, 6.766, 6.637], [9.474, 10.529, 3.295], [2.292, 10.454, 3.774], [0.081, 8.468, 7.792], [4.938, 9.887, 6.258], [8.553, 6.091, 9.495]], "O": [[9.822, 5.225, 0.421], [7.793, 3.499, 5.414], [8.235, 7.808, 10.635], [2.288, 1.652, 4.391], [5.07, 8.417, 7.764], [0.258, 2.211, 10.606], [9.049, 4.67, 8.105], [5.634, 5.439, 5.027], [5.478, 7.384, 10.538], [1.216, 8.659, 4.338], [1.21, 4.602, 8.865], [9.548, 9.728, 6.827], [2.915, 6.558, 9.493], [7.581, 0.71, 2.962], [5.522, 4.553, 2.094], [3.309, 7.361, 2.198], [4.958, 5.385, 7.859], [2.768, 6.188, 5.809], [7.555, 6.449, 2.798], [4.095, 4.194, 10.664], [0.806, 1.194, 7.19], [1.733, 4.889, 1.027], [2.968, 2.292, 1.58], [0.634, 10.522, 2.521], [7.614, 7.387, 7.823], [5.548, 2.785, 4.044], [2.804, 4.35, 3.639], [8.769, 1.567, 7.94], [9.138, 10.242, 1.152], [8.557, 3.942, 2.873], [2.1, 8.859, 7.462], [3.14, 9.789, 10.018], [6.376, 8.37, 5.343], [3.708, 0.524, 7.092], [6.878, 10.304, 9.818], [5.61, 1.448, 0.797], [0.84, 7.821, 0.834], [6.363, 9.127, 2.042], [0.386, 3.875, 5.584], [3.306, 3.441, 6.713], [0.123, 2.716, 2.605], [6.904, 4.768, 9.994], [3.392, 10.193, 1.949], [0.036, 10.127, 9.404], [6.764, 0.217, 6.341], [6.111, 2.413, 8.463], [3.842, 9.261, 4.614], [0.094, 6.222, 3.47], [10.732, 6.825, 6.448], [3.105, 1.694, 9.487], [10.457, 7.123, 9.27], [8.254, 1.945, 0.168], [9.399, 1.234, 4.936], [8.897, 8.813, 4.275]], "Sn": [[5.092, 5.618, 9.813], [7.246, 0.184, 1.0], [6.819, 4.614, 3.649], [0.933, 6.074, 10.405]], "Zn": [[1.742, 2.424, 6.086], [3.827, 0.627, 0.354], [10.282, 7.629, 4.796], [9.567, 3.283, 1.0], [9.399, 5.725, 2.288], [7.951, 8.974, 6.262], [6.686, 8.47, 9.248], [9.951, 8.836, 0.027], [10.577, 5.006, 7.103], [1.373, 5.346, 4.698], [4.256, 2.176, 7.915], [9.706, 1.066, 9.639], [0.446, 1.048, 1.263], [4.876, 2.611, 2.196], [2.491, 8.069, 5.683], [6.872, 7.381, 1.16], [9.798, 3.158, 4.281], [4.567, 8.839, 2.754], [1.36, 7.517, 2.731], [4.216, 4.038, 5.085], [6.564, 2.881, 10.42], [7.197, 8.226, 3.608], [7.004, 0.628, 8.276], [2.505, 8.85, 0.795], [3.512, 8.296, 8.855]]}}, "structure_relaxed_by_dft": {"cubic_cell_side_angstrom": 10.731, "positions_angstrom": {"Ga": [[1.887, 2.8, 2.995], [9.853, 0.783, 6.662]], "In": [[7.121, 1.567, 4.772], [2.132, 3.221, 10.413], [2.053, 0.087, 8.451], [2.8, 5.296, 7.643], [3.599, 5.31, 1.878], [7.617, 3.426, 7.5], [5.946, 6.753, 6.613], [9.476, 10.534, 3.289], [2.299, 10.43, 3.758], [0.074, 8.455, 7.784], [4.932, 9.867, 6.24], [8.548, 6.077, 9.481]], "O": [[9.802, 5.21, 0.415], [7.78, 3.513, 5.413], [8.229, 7.794, 10.617], [2.277, 1.642, 4.382], [5.07, 8.393, 7.745], [0.256, 2.207, 10.571], [9.046, 4.645, 8.105], [5.62, 5.436, 5.013], [5.466, 7.372, 10.522], [1.21, 8.648, 4.34], [1.211, 4.585, 8.848], [9.52, 9.723, 6.843], [2.903, 6.541, 9.478], [7.56, 0.704, 2.968], [5.513, 4.528, 2.083], [3.308, 7.342, 2.182], [4.949, 5.376, 7.836], [2.78, 6.169, 5.791], [7.541, 6.442, 2.801], [4.09, 4.175, 10.636], [0.803, 1.201, 7.185], [1.726, 4.866, 1.032], [2.956, 2.28, 1.566], [0.65, 10.47, 2.5], [7.61, 7.356, 7.802], [5.526, 2.774, 4.054], [2.792, 4.336, 3.624], [8.728, 1.588, 7.921], [9.133, 10.238, 1.153], [8.532, 3.929, 2.857], [2.093, 8.84, 7.448], [3.141, 9.766, 9.992], [6.361, 8.359, 5.324], [3.692, 0.511, 7.07], [6.845, 10.279, 9.81], [5.595, 1.448, 0.807], [0.85, 7.804, 0.832], [6.36, 9.111, 2.03], [0.387, 3.866, 5.565], [3.299, 3.439, 6.705], [0.096, 2.675, 2.591], [6.891, 4.758, 9.954], [3.404, 10.174, 1.946], [0.049, 10.118, 9.39], [6.752, 0.214, 6.338], [6.082, 2.418, 8.45], [3.842, 9.233, 4.6], [0.084, 6.213, 3.464], [10.716, 6.811, 6.442], [3.093, 1.686, 9.459], [10.445, 7.102, 9.249], [8.227, 1.942, 0.163], [9.378, 1.242, 4.925], [8.891, 8.824, 4.275]], "Sn": [[5.078, 5.608, 9.791], [7.233, 0.189, 1.004], [6.802, 4.602, 3.64], [0.938, 6.06, 10.391]], "Zn": [[1.744, 2.42, 6.075], [3.822, 0.623, 0.343], [10.254, 7.617, 4.793], [9.541, 3.268, 1.003], [9.377, 5.714, 2.274], [7.932, 8.982, 6.244], [6.682, 8.453, 9.225], [9.946, 8.826, 0.036], [10.561, 4.988, 7.088], [1.37, 5.342, 4.68], [4.246, 2.163, 7.89], [9.675, 1.088, 9.602], [0.43, 1.0, 1.219], [4.847, 2.578, 2.217], [2.495, 8.051, 5.674], [6.864, 7.362, 1.158], [9.771, 3.163, 4.272], [4.574, 8.814, 2.75], [1.352, 7.517, 2.731], [4.197, 4.041, 5.075], [6.519, 2.883, 10.418], [7.203, 8.226, 3.6], [6.976, 0.63, 8.275], [2.537, 8.811, 0.79], [3.509, 8.275, 8.83]]}}, "run_times": ["melt and quench on the learned potential PET-MAD-S 1.6 (with VASP's single points, to correct its pressure), 6 runs (97 to 104 atoms): 3,015 to 4,577 s each on 16 vCPUs (AMD EPYC, Intel Xeon).", "r²SCAN+rVV10 relaxation in VASP, 6 runs (97 to 104 atoms): 850 to 3,636 s each on 16 vCPUs (AMD EPYC, Intel Xeon).", "r²SCAN response to a field in VASP, 4 runs (97 to 102 atoms): 2,885 to 3,323 s each on 16 vCPUs (AMD EPYC, Intel Xeon).", "r²SCAN+rVV10 force constants in VASP, 4 runs (97 to 102 atoms): 1,610 to 2,567 s each on 16 vCPUs (AMD EPYC, Intel Xeon).", "r²SCAN+rVV10 elastic constants in VASP, 6 runs (97 to 104 atoms): 2,910 to 4,748 s each on 16 vCPUs (AMD EPYC, Intel Xeon).", "HSE06 levels in VASP, 4 runs (97 to 102 atoms): 283 to 393 s each on 16 vCPUs (AMD EPYC, Intel Xeon).", "r²SCAN optical spectrum in VASP, 4 runs (97 to 102 atoms): 1,766 to 2,472 s each on 16 vCPUs (AMD EPYC, Intel Xeon)."]}